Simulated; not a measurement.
{"formula": "Bi4Ti3O12", "space_group": "Pc", "property": "relaxed structure and formation energy", "method": {"name": "r²SCAN", "program": "dft", "known_error": "On oxides and halides in our tests, it missed measured formation enthalpies by 0.07 eV per atom and volumes by 1% on average. Its competing phases and elements may have used one too. Put on one zero, their energies agreed within 0.13 meV per atom in nine of ten, but about one magnetic run in fifty ended in another state."}, "notes": ["A learned potential took the relaxation's first steps, and DFT finished it. No distortion of lower symmetry was looked for, except any that an order of spins or orbitals brings, so the crystal may be unstable against one.", "The values with spin–orbit coupling rest on a further run, with no atom moved. All the others leave it out. In our tests on four compounds of Pb, formation energies lay 0.12 eV per atom below measured enthalpies on average without the coupling, and 0.03 below with it.", "The hull is built from a list of measured and predicted phases of these elements, in the same method. Most of those were relaxed by a learned potential and then loosely by DFT, which in a few left the potential's cell as it was.", "In our tests the cohesive energies of 22 transition metals missed by 0.4 eV per atom on average, and a compound carries its elements' errors in proportion.", "Without spin–orbit coupling, which lowers free atoms of Tl, Pb, Bi and Po, the cohesive energy is too high.", "A label such as Bi1 counts that element's sites, in the structure's order.", "The formation energy is relative to rhombohedral Bi, ω-Ti (lower in r²SCAN than its usual form) and O₂ molecules.", "With spin–orbit coupling a gap in r²SCAN is usually too narrow, so it needn't be nearer the real one than the gap without."], "caution": "Some of these results are doubtful; see the notes after them.", "values": {"formation_energy_eV_per_atom": -2.29, "energy_above_hull_meV_per_atom": 0, "cohesive_energy_eV_per_atom": 5.3, "band_gap_eV": 2.78, "gap_is_direct": false, "least_direct_gap_eV": 2.88, "density_g_per_cm3": 7.94, "volume_Å3_per_atom": 12.89, "magnetic_order": "none", "formation_energy_with_spin_orbit_eV_per_atom": -2.187, "band_gap_with_spin_orbit_eV": 2.65, "least_direct_gap_with_spin_orbit_eV": 2.74, "dimensions_of_bonding": 3, "is_polar": true, "nearest_neighbours_Å": {"Ti–O": 1.75, "Bi–O": 2.19}, "neighbours": {"Bi1, Bi2 and Bi3": "6 O at 2.19 to 2.57 Å", "Bi4": "8 O at 2.27 to 2.78 Å [2 more O at 3.15 to 3.21 Å]", "Ti1": "6 O (5 at 1.75 to 2.07 and 1 at 2.41 Å) [TiO₆ octahedron, uneven bonds, angles 75 to 104°]", "Ti2": "6 O at 1.83 to 2.09 Å [TiO₆ octahedron, uneven bonds, angles 82 to 101°]", "Ti3": "6 O at 1.77 to 2.30 Å [TiO₆ octahedron, uneven bonds, angles 76 to 104°]", "O1 and O2": "4 Bi at 2.19 to 2.52 Å", "O3 and O12": "1 Ti at 1.75 to 1.77 Å and 2 Bi at 2.50 to 2.57 Å", "O4 and O11": "2 Ti at 1.90 to 2.04 Å (153 to 157° apart) and 1 Bi at 2.32 to 2.33 Å", "O5 and O10": "2 Ti at 1.93 to 2.10 Å (145 to 146° apart) and 2 Bi at 2.33 to 2.54 Å", "O6 and O9": "2 Ti (1 at 1.97 to 1.99 and 1 at 2.30 to 2.41 Å) and 2 Bi at 2.26 to 2.42 Å", "O7": "2 Ti at 1.85 and 2.09 Å (152° apart) and 2 Bi at 2.43 and 2.78 Å", "O8": "2 Ti at 1.83 and 2.09 Å (161° apart) and 2 Bi at 2.61 and 2.74 Å"}, "shortest_distances_of_other_pairs_Å": {"Bi–Ti": 3.2, "Bi–Bi": 3.67, "Ti–Ti": 3.83}, "lowest_mixture_of_other_formulas": [{"formula": "Bi2Ti4O11", "space_group": "C2/c", "share_of_atoms": 0.622, "formation_energy_eV_per_atom": -2.752, "structure_is_from": "the Materials Project"}, {"formula": "Bi12TiO20", "space_group": "I23", "share_of_atoms": 0.378, "formation_energy_eV_per_atom": -1.485, "structure_is_from": "the Materials Project"}], "energy_above_that_mixture_meV_per_atom": -17}, "measured": ["The measured spontaneous polarisation is 50 μC/cm², on a single crystal (quoted by Chen et al., Materials, 2018).", "Measured on Bi4Ti3O12 (phase not stated): band gap 2.9 eV (photocatalyst sample).", "Measured on Bi4Ti3O12 (phase not stated): band gap 3.1 eV.", "Measured on Bi4Ti3O12 (orthorhombic layered perovskite (Aurivillius), Aea2): band gap 3.33 eV (powder, UV-vis diffuse reflectance spectroscopy).", "Measured on Bi4Ti3O12 (phase not stated): density 7.8 g/cm³ (single crystal, pycnometric).", "Measured on Bi4Ti3O12 (orthorhombic, Aea2): density 7.85 g/cm³.", "Measured on Bi4Ti3O12 (phase not stated): density 7.85 g/cm³ (298 K, orthorhombic crystals).", "Measured on Ti3Bi4O12 (Fmmm): volume 12.97 Å³/atom (diffraction)."], "structure": {"cell": {"a": 16.789, "b": 5.41, "c": 5.464, "beta": 99.33}, "sites": [["Bi", "2a", 0, 0.227, 0], ["Bi", "2a", 0.154, 0.2712, 0.5815], ["Bi", "2a", 0.4459, 0.2464, 0.7437], ["Bi", "2a", 0.7114, 0.25, 0.8803], ["Ti", "2a", 0.3225, 0.2508, 0.2317], ["Ti", "2a", 0.5814, 0.2524, 0.3573], ["Ti", "2a", 0.8346, 0.252, 0.49], ["O", "2a", 0.0782, 0.4896, 0.8176], ["O", "2a", 0.0784, 0.01, 0.3177], ["O", "2a", 0.2183, 0.3041, 0.1861], ["O", "2a", 0.3347, 0.0352, 0.5378], ["O", "2a", 0.3584, 0.4838, 1.0006], ["O", "2a", 0.4656, 0.1856, 0.348], ["O", "2a", 0.5661, 0.4633, 0.6677], ["O", "2a", 0.6004, 0.0267, 0.1244], ["O", "2a", 0.6983, 0.3229, 0.4671], ["O", "2a", 0.8001, 0.0282, 0.2177], ["O", "2a", 0.8276, 0.4515, 0.8026], ["O", "2a", 0.9397, 0.191, 0.5527]], "relaxed_in": "r²SCAN", "before_relaxation": {"source": "a calculated one from the Materials Project", "space_group": "Pc", "cell": {"a": 16.746, "b": 5.406, "c": 5.447, "beta": 99.32}, "sites": [["Bi", "2a", 0, 0.2277, 0], ["Bi", "2a", 0.1543, 0.2709, 0.5803], ["Bi", "2a", 0.4458, 0.2477, 0.7378], ["Bi", "2a", 0.711, 0.2486, 0.8714], ["Ti", "2a", 0.3223, 0.2504, 0.224], ["Ti", "2a", 0.581, 0.2521, 0.3472], ["Ti", "2a", 0.8346, 0.2522, 0.4803], ["O", "2a", 0.0772, 0.4922, 0.8107], ["O", "2a", 0.079, 0.0076, 0.3111], ["O", "2a", 0.2173, 0.307, 0.1762], ["O", "2a", 0.3332, 0.0399, 0.5318], ["O", "2a", 0.3589, 0.48, 0.9875], ["O", "2a", 0.4645, 0.1833, 0.3345], ["O", "2a", 0.5649, 0.4625, 0.6533], ["O", "2a", 0.6006, 0.0275, 0.1083], ["O", "2a", 0.6981, 0.3245, 0.4522], ["O", "2a", 0.7993, 0.0303, 0.2015], ["O", "2a", 0.8279, 0.4488, 0.7923], ["O", "2a", 0.9403, 0.1901, 0.5401]]}}, "notes_on_the_results": {"notes": ["Through their 6 O, Bi1 and Bi2 each share edges with 6 Bi, and corners with 2 Bi (Bi–O–Bi 114 to 116°) and 2 Ti. Through its 6 O, Bi3 shares a face with 1 Ti, edges with 3 Ti, and corners with 5 Bi (Bi–O–Bi 105 to 115°) and 3 Ti. Through its 8 O, Bi4 shares faces with 2 Ti, edges with 2 Bi and 4 Ti, and corners with 3 Bi and 2 Ti. Through their 6 O, Ti1 and Ti3 each share a face with 1 Bi, edges with 2 Bi, and corners with 3 Bi and 5 Ti (Ti–O–Ti 145 to 157°). Through its 6 O, Ti2 shares a face with 1 Bi, edges with 3 Bi, and corners with 3 Bi and 6 Ti (Ti–O–Ti 152 to 161°).", "Another structure of this formula, one from the Materials Project in space group Aea2, is level with the crystal, and has nearly the same volume.", "The relaxed crystal is itself among the listed phases, one from the Materials Project, and the Materials Project or the COD lists a sample in its space group.", "No moments survive from a start with parallel spins.", "The band gap is indirect, from a point near k = (0.33, 0.27, 0) to Γ. The least direct gap lies at the zone-boundary point k = (0.5, 0, 0). Here k is in the reciprocal axes of the conventional cell.", "Its band edges weren't searched for again with spin–orbit coupling, so its gap with that may be too wide.", "Without spin–orbit coupling, a wide gap in r²SCAN of an oxide of Bi is typically within about 10% of the measured edge of absorption."]}, "run_times": {"relaxation_and_ground_state": ["The learned potential PET-MAD, first guess at the structure, which DFT may not use (38 atoms): 14 s on 4 vCPUs (AMD EPYC).", "r²SCAN single point, 2 runs (38 atoms): 30 s (84 k-points) and 31 s (24 k-points, spin-polarised) on 16 vCPUs (AMD EPYC).", "r²SCAN single point (38 atoms, 12 k-points): 31 s on 4 vCPUs (AMD EPYC).", "r²SCAN relaxation (38 atoms, 24 k-points, 10 steps): 44 s on 16 vCPUs (AMD EPYC).", "r²SCAN single point with band energies, 2 runs (38 atoms, 24 k-points): 34 s (bands at 26 k-points) and 57 s (bands at 76 k-points) on 16 vCPUs (AMD EPYC).", "r²SCAN+SOC single point with band energies (38 atoms, 12 k-points, bands at 15 k-points): 2.0 min on 16 vCPUs (Intel Xeon).", "Together these used 88 vCPU-minutes."]}}